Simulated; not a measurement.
{"formula": "K2S3O6", "space_group": "Pnma", "property": "infrared spectrum", "method": {"name": "r²SCAN, from the harmonic vibrations at Γ and the Born charges", "program": "dft", "known_error": "In our tests of r²SCAN on 200 measured infrared and Raman lines of 41 crystals, half of the frequencies were within 1.6% and nine in ten within 7%, soft ones worst, but no intensity was compared with a measurement."}, "notes": ["By symmetry, the optical modes are 20Ag + 13B1g + 20B2g + 13B3g, seen in Raman spectra alone; 19B1u + 12B2u + 19B3u, seen in infrared spectra alone; and 13Au, seen in neither.", "Only a few kinds of bond are examined in naming a mode's motion, so it may also stretch others.", "The lines are at their harmonic, transverse frequencies. Stability away from Γ wasn't calculated. Intensities are areas, averaged over directions and for a mole of the formula as it's written. A relative one has the largest as 100, and is null where symmetry forbids the line. Brackets give the direction of the field that is absorbed. Only the main shares of the kinetic energy are given.", "The remaining notes are on the crystal's structure and ground state.", "The gap in r²SCAN is typically 20 to 30% too narrow, by our tests."], "caution": "Some of these results are doubtful; see the notes after them.", "values": {"infrared_active_lines": 50, "strongest_line_cm-1": 1228, "its_intensity_km_per_mol": 831, "total_intensity_km_per_mol": 3959, "highest_polar_longitudinal_frequency_cm-1": 1271, "lines": [{"frequency_cm-1": 23, "symmetry": "Au", "relative_intensity": null, "raman_active": false, "kinetic_energy": "O 48%, S 47%"}, {"frequency_cm-1": 40, "symmetry": "B3g", "relative_intensity": null, "raman_active": true, "kinetic_energy": "O 69%, S 16%, K 16%", "motion": "turns S₃O₆ groups"}, {"frequency_cm-1": 40, "symmetry": "Ag", "relative_intensity": null, "raman_active": true, "kinetic_energy": "O 36%, S 34%, K 30%", "motion": "shifts S₃O₆ groups"}, {"frequency_cm-1": 40, "symmetry": "B2u (∥ b)", "relative_intensity": 0, "raman_active": false, "kinetic_energy": "O 51%, S 37%", "motion": "turns S₃O₆ groups"}, {"frequency_cm-1": 45, "symmetry": "B1u (∥ c)", "relative_intensity": 0, "raman_active": false, "kinetic_energy": "S 47%, O 39%", "motion": "shifts S₃O₆ groups"}, {"frequency_cm-1": 45, "symmetry": "B1g", "relative_intensity": null, "raman_active": true, "kinetic_energy": "O 59%, S 30%", "motion": "turns S₃O₆ groups"}, {"frequency_cm-1": 46, "symmetry": "Au", "relative_intensity": null, "raman_active": false, "kinetic_energy": "O 53%, S 24%, K 23%"}, {"frequency_cm-1": 46, "symmetry": "Ag", "relative_intensity": null, "raman_active": true, "kinetic_energy": "K 43%, O 29%, S 29%"}, {"frequency_cm-1": 49, "symmetry": "B3g", "relative_intensity": null, "raman_active": true, "kinetic_energy": "O 60%, S 20%, K 19%"}, {"frequency_cm-1": 60, "symmetry": "B1g", "relative_intensity": null, "raman_active": true, "kinetic_energy": "O 49%, K 27%, S 24%", "motion": "shifts S₃O₆ groups"}, {"frequency_cm-1": 62, "symmetry": "B2g", "relative_intensity": null, "raman_active": true, "kinetic_energy": "O 44%, S 36%, K 20%"}, {"frequency_cm-1": 62, "symmetry": "Au", "relative_intensity": null, "raman_active": false, "kinetic_energy": "O 65%, S 31%", "motion": "bends S₃O₆ groups"}, {"frequency_cm-1": 63, "symmetry": "B3u (∥ a)", "relative_intensity": 0, "raman_active": false, "kinetic_energy": "O 46%, S 30%, K 23%", "motion": "turns S₃O₆ groups"}, {"frequency_cm-1": 67, "symmetry": "B1g", "relative_intensity": null, "raman_active": true, "kinetic_energy": "O 81%", "motion": "bends S₃O₆ groups"}, {"frequency_cm-1": 68, "symmetry": "B2g", "relative_intensity": null, "raman_active": true, "kinetic_energy": "O 44%, S 37%, K 19%", "motion": "shifts S₃O₆ groups"}, {"frequency_cm-1": 74, "symmetry": "B3g", "relative_intensity": null, "raman_active": true, "kinetic_energy": "O 74%, S 25%", "motion": "bends S₃O₆ groups"}, {"frequency_cm-1": 74, "symmetry": "B2u (∥ b)", "relative_intensity": 0, "raman_active": false, "kinetic_energy": "O 54%, S 41%", "motion": "turns S₃O₆ groups"}, {"frequency_cm-1": 76, "symmetry": "Au", "relative_intensity": null, "raman_active": false, "kinetic_energy": "O 79%, S 19%"}, {"frequency_cm-1": 77, "symmetry": "B2u (∥ b)", "relative_intensity": 0, "raman_active": false, "kinetic_energy": "O 90%", "motion": "bends S₃O₆ groups"}, {"frequency_cm-1": 78, "symmetry": "B3u (∥ a)", "relative_intensity": 4, "raman_active": false, "kinetic_energy": "K 86%"}, {"frequency_cm-1": 78, "symmetry": "Ag", "relative_intensity": null, "raman_active": true, "kinetic_energy": "O 46%, S 30%, K 24%", "motion": "turns S₃O₆ groups"}, {"frequency_cm-1": 80, "symmetry": "B2g", "relative_intensity": null, "raman_active": true, "kinetic_energy": "K 44%, O 29%, S 27%"}, {"frequency_cm-1": 85, "symmetry": "Ag", "relative_intensity": null, "raman_active": true, "kinetic_energy": "K 76%"}, {"frequency_cm-1": 89, "symmetry": "B3g", "relative_intensity": null, "raman_active": true, "kinetic_energy": "O 47%, S 37%, K 16%", "motion": "turns S₃O₆ groups"}, {"frequency_cm-1": 89, "symmetry": "B3u (∥ a)", "relative_intensity": 0, "raman_active": false, "kinetic_energy": "S 43%, O 39%, K 18%", "motion": "shifts S₃O₆ groups"}, {"frequency_cm-1": 90, "symmetry": "B1u (∥ c)", "relative_intensity": 0, "raman_active": false, "kinetic_energy": "O 43%, K 36%, S 21%", "motion": "turns S₃O₆ groups"}, {"frequency_cm-1": 97, "symmetry": "B1g", "relative_intensity": null, "raman_active": true, "kinetic_energy": "S 47%, O 36%, K 17%"}, {"frequency_cm-1": 97, "symmetry": "Au", "relative_intensity": null, "raman_active": false, "kinetic_energy": "K 94%"}, {"frequency_cm-1": 97, "symmetry": "B1u (∥ c)", "relative_intensity": 0, "raman_active": false, "kinetic_energy": "K 80%"}, {"frequency_cm-1": 101, "symmetry": "B2g", "relative_intensity": null, "raman_active": true, "kinetic_energy": "K 73%, S 15%"}, {"frequency_cm-1": 104, "symmetry": "B3g", "relative_intensity": null, "raman_active": true, "kinetic_energy": "K 73%, S 15%"}, {"frequency_cm-1": 105, "symmetry": "B2u (∥ b)", "relative_intensity": 5, "raman_active": false, "kinetic_energy": "K 67%, O 31%"}, {"frequency_cm-1": 106, "symmetry": "B1g", "relative_intensity": null, "raman_active": true, "kinetic_energy": "K 61%, O 28%"}, {"frequency_cm-1": 117, "symmetry": "B2g", "relative_intensity": null, "raman_active": true, "kinetic_energy": "K 53%, O 31%, S 15%"}, {"frequency_cm-1": 117, "symmetry": "B3u (∥ a)", "relative_intensity": 0, "raman_active": false, "kinetic_energy": "K 66%, O 22%"}, {"frequency_cm-1": 118, "symmetry": "B3u (∥ a)", "relative_intensity": 0, "raman_active": false, "kinetic_energy": "K 46%, O 39%, S 15%"}, {"frequency_cm-1": 119, "symmetry": "B1u (∥ c)", "relative_intensity": 4, "raman_active": false, "kinetic_energy": "K 53%, O 29%, S 18%"}, {"frequency_cm-1": 119, "symmetry": "Ag", "relative_intensity": null, "raman_active": true, "kinetic_energy": "K 57%, O 30%"}, {"frequency_cm-1": 124, "symmetry": "Au", "relative_intensity": null, "raman_active": false, "kinetic_energy": "O 95%", "motion": "bends S₃O₆ groups"}, {"frequency_cm-1": 126, "symmetry": "B2u (∥ b)", "relative_intensity": 0, "raman_active": false, "kinetic_energy": "O 79%, K 19%", "motion": "bends S₃O₆ groups"}, {"frequency_cm-1": 126, "symmetry": "B1g", "relative_intensity": null, "raman_active": true, "kinetic_energy": "O 90%", "motion": "bends S₃O₆ groups"}, {"frequency_cm-1": 131, "symmetry": "B3g", "relative_intensity": null, "raman_active": true, "kinetic_energy": "O 77%", "motion": "bends S₃O₆ groups"}, {"frequency_cm-1": 132, "symmetry": "B1u (∥ c)", "relative_intensity": 0, "raman_active": false, "kinetic_energy": "K 54%, O 34%"}, {"frequency_cm-1": 135, "symmetry": "Ag", "relative_intensity": null, "raman_active": true, "kinetic_energy": "O 41%, K 32%, S 27%", "motion": "bends S₃O₆ groups"}, {"frequency_cm-1": 136, "symmetry": "B1u (∥ c)", "relative_intensity": 3, "raman_active": false, "kinetic_energy": "K 62%, O 25%"}, {"frequency_cm-1": 136, "symmetry": "B2g", "relative_intensity": null, "raman_active": true, "kinetic_energy": "K 83%"}, {"frequency_cm-1": 141, "symmetry": "B2u (∥ b)", "relative_intensity": 9, "raman_active": false, "kinetic_energy": "K 65%, O 26%"}, {"frequency_cm-1": 143, "symmetry": "B2g", "relative_intensity": null, "raman_active": true, "kinetic_energy": "O 56%, K 28%, S 16%"}, {"frequency_cm-1": 143, "symmetry": "B3g", "relative_intensity": null, "raman_active": true, "kinetic_energy": "K 61%, O 31%"}, {"frequency_cm-1": 143, "symmetry": "Au", "relative_intensity": null, "raman_active": false, "kinetic_energy": "K 68%, O 22%"}, {"frequency_cm-1": 145, "symmetry": "Ag", "relative_intensity": null, "raman_active": true, "kinetic_energy": "K 59%, O 31%"}, {"frequency_cm-1": 145, "symmetry": "B3u (∥ a)", "relative_intensity": 12, "raman_active": false, "kinetic_energy": "K 75%, O 16%"}, {"frequency_cm-1": 146, "symmetry": "B1g", "relative_intensity": null, "raman_active": true, "kinetic_energy": "K 65%, O 24%"}, {"frequency_cm-1": 148, "symmetry": "Ag", "relative_intensity": null, "raman_active": true, "kinetic_energy": "K 77%"}, {"frequency_cm-1": 153, "symmetry": "B1u (∥ c)", "relative_intensity": 8, "raman_active": false, "kinetic_energy": "K 71%, O 20%"}, {"frequency_cm-1": 164, "symmetry": "B3u (∥ a)", "relative_intensity": 0, "raman_active": false, "kinetic_energy": "K 53%, O 36%"}, {"frequency_cm-1": 169, "symmetry": "B2g", "relative_intensity": null, "raman_active": true, "kinetic_energy": "K 76%"}, {"frequency_cm-1": 245, "symmetry": "Ag", "relative_intensity": null, "raman_active": true, "kinetic_energy": "O 83%, S 16%", "motion": "bends S₃O₆ groups"}, {"frequency_cm-1": 246, "symmetry": "B2g", "relative_intensity": null, "raman_active": true, "kinetic_energy": "O 82%, S 18%", "motion": "bends S₃O₆ groups"}, {"frequency_cm-1": 248, "symmetry": "B3u (∥ a)", "relative_intensity": 0, "raman_active": false, "kinetic_energy": "O 84%, S 15%", "motion": "bends S₃O₆ groups"}, {"frequency_cm-1": 250, "symmetry": "B1u (∥ c)", "relative_intensity": 0, "raman_active": false, "kinetic_energy": "O 80%, S 19%", "motion": "bends S₃O₆ groups"}, {"frequency_cm-1": 253, "symmetry": "B2u (∥ b)", "relative_intensity": 0, "raman_active": false, "kinetic_energy": "O 91%", "motion": "bends S₃O₆ groups"}, {"frequency_cm-1": 254, "symmetry": "Au", "relative_intensity": null, "raman_active": false, "kinetic_energy": "O 92%", "motion": "bends S₃O₆ groups"}, {"frequency_cm-1": 255, "symmetry": "B1g", "relative_intensity": null, "raman_active": true, "kinetic_energy": "O 91%", "motion": "bends S₃O₆ groups"}, {"frequency_cm-1": 256, "symmetry": "B3u (∥ a)", "relative_intensity": 0, "raman_active": false, "kinetic_energy": "O 77%, S 22%", "motion": "bends S₃O₆ groups"}, {"frequency_cm-1": 257, "symmetry": "B1u (∥ c)", "relative_intensity": 0, "raman_active": false, "kinetic_energy": "O 79%, S 21%", "motion": "bends S₃O₆ groups"}, {"frequency_cm-1": 258, "symmetry": "B2g", "relative_intensity": null, "raman_active": true, "kinetic_energy": "O 78%, S 21%", "motion": "bends S₃O₆ groups"}, {"frequency_cm-1": 258, "symmetry": "Ag", "relative_intensity": null, "raman_active": true, "kinetic_energy": "O 79%, S 21%", "motion": "bends S₃O₆ groups"}, {"frequency_cm-1": 259, "symmetry": "B3g", "relative_intensity": null, "raman_active": true, "kinetic_energy": "O 91%", "motion": "bends S₃O₆ groups"}, {"frequency_cm-1": 316, "symmetry": "Au", "relative_intensity": null, "raman_active": false, "kinetic_energy": "O 67%, S 33%", "motion": "bends S₃O₆ groups"}, {"frequency_cm-1": 316, "symmetry": "B2u (∥ b)", "relative_intensity": 0, "raman_active": false, "kinetic_energy": "O 68%, S 32%", "motion": "bends S₃O₆ groups"}, {"frequency_cm-1": 318, "symmetry": "B3g", "relative_intensity": null, "raman_active": true, "kinetic_energy": "O 65%, S 34%", "motion": "bends S₃O₆ groups"}, {"frequency_cm-1": 320, "symmetry": "B1g", "relative_intensity": null, "raman_active": true, "kinetic_energy": "O 66%, S 34%", "motion": "bends S₃O₆ groups"}, {"frequency_cm-1": 404, "symmetry": "Ag", "relative_intensity": null, "raman_active": true, "kinetic_energy": "S 74%, O 26%", "motion": "stretches S–S antisymmetrically"}, {"frequency_cm-1": 405, "symmetry": "B2g", "relative_intensity": null, "raman_active": true, "kinetic_energy": "S 74%, O 26%", "motion": "stretches S–S antisymmetrically"}, {"frequency_cm-1": 405, "symmetry": "B1u (∥ c)", "relative_intensity": 0, "raman_active": false, "kinetic_energy": "S 74%, O 26%", "motion": "stretches S–S antisymmetrically"}, {"frequency_cm-1": 405, "symmetry": "B3u (∥ a)", "relative_intensity": 0, "raman_active": false, "kinetic_energy": "S 75%, O 25%", "motion": "stretches S–S antisymmetrically"}, {"frequency_cm-1": 419, "symmetry": "B1u (∥ c)", "relative_intensity": 2, "raman_active": false, "kinetic_energy": "S 58%, O 42%", "motion": "bends S₃O₆ groups"}, {"frequency_cm-1": 421, "symmetry": "B3u (∥ a)", "relative_intensity": 3, "raman_active": false, "kinetic_energy": "S 57%, O 43%", "motion": "bends S₃O₆ groups"}, {"frequency_cm-1": 427, "symmetry": "Ag", "relative_intensity": null, "raman_active": true, "kinetic_energy": "S 60%, O 40%", "motion": "bends S₃O₆ groups"}, {"frequency_cm-1": 427, "symmetry": "B2g", "relative_intensity": null, "raman_active": true, "kinetic_energy": "S 60%, O 39%", "motion": "bends S₃O₆ groups"}, {"frequency_cm-1": 519, "symmetry": "B3g", "relative_intensity": null, "raman_active": true, "kinetic_energy": "O 81%, S 19%", "motion": "bends S₃O₆ groups"}, {"frequency_cm-1": 520, "symmetry": "B1g", "relative_intensity": null, "raman_active": true, "kinetic_energy": "O 81%, S 19%", "motion": "bends S₃O₆ groups"}, {"frequency_cm-1": 520, "symmetry": "Au", "relative_intensity": null, "raman_active": false, "kinetic_energy": "O 80%, S 20%", "motion": "bends S₃O₆ groups"}, {"frequency_cm-1": 521, "symmetry": "B2u (∥ b)", "relative_intensity": 7, "raman_active": false, "kinetic_energy": "O 80%, S 20%", "motion": "bends S₃O₆ groups"}, {"frequency_cm-1": 523, "symmetry": "B2g", "relative_intensity": null, "raman_active": true, "kinetic_energy": "O 83%, S 17%", "motion": "bends S₃O₆ groups"}, {"frequency_cm-1": 524, "symmetry": "B3u (∥ a)", "relative_intensity": 0, "raman_active": false, "kinetic_energy": "O 82%, S 18%", "motion": "bends S₃O₆ groups"}, {"frequency_cm-1": 524, "symmetry": "Ag", "relative_intensity": null, "raman_active": true, "kinetic_energy": "O 83%, S 17%", "motion": "bends S₃O₆ groups"}, {"frequency_cm-1": 528, "symmetry": "B1u (∥ c)", "relative_intensity": 0, "raman_active": false, "kinetic_energy": "O 84%, S 16%", "motion": "bends S₃O₆ groups"}, {"frequency_cm-1": 529, "symmetry": "B2u (∥ b)", "relative_intensity": 0, "raman_active": false, "kinetic_energy": "O 81%, S 19%", "motion": "bends S₃O₆ groups"}, {"frequency_cm-1": 530, "symmetry": "Au", "relative_intensity": null, "raman_active": false, "kinetic_energy": "O 81%, S 19%", "motion": "bends S₃O₆ groups"}, {"frequency_cm-1": 531, "symmetry": "B1g", "relative_intensity": null, "raman_active": true, "kinetic_energy": "O 81%, S 19%", "motion": "bends S₃O₆ groups"}, {"frequency_cm-1": 532, "symmetry": "B3g", "relative_intensity": null, "raman_active": true, "kinetic_energy": "O 81%, S 19%", "motion": "bends S₃O₆ groups"}, {"frequency_cm-1": 545, "symmetry": "Ag", "relative_intensity": null, "raman_active": true, "kinetic_energy": "O 73%, S 27%", "motion": "bends S₃O₆ groups"}, {"frequency_cm-1": 547, "symmetry": "B3u (∥ a)", "relative_intensity": 3, "raman_active": false, "kinetic_energy": "O 74%, S 26%", "motion": "bends S₃O₆ groups"}, {"frequency_cm-1": 548, "symmetry": "B1u (∥ c)", "relative_intensity": 8, "raman_active": false, "kinetic_energy": "O 72%, S 28%", "motion": "bends S₃O₆ groups"}, {"frequency_cm-1": 552, "symmetry": "B2g", "relative_intensity": null, "raman_active": true, "kinetic_energy": "O 76%, S 24%", "motion": "bends S₃O₆ groups"}, {"frequency_cm-1": 581, "symmetry": "Ag", "relative_intensity": null, "raman_active": true, "kinetic_energy": "S 59%, O 41%", "motion": "bends S₃O₆ groups"}, {"frequency_cm-1": 586, "symmetry": "B3u (∥ a)", "relative_intensity": 59, "raman_active": false, "kinetic_energy": "S 59%, O 41%", "motion": "bends S₃O₆ groups"}, {"frequency_cm-1": 587, "symmetry": "B1u (∥ c)", "relative_intensity": 28, "raman_active": false, "kinetic_energy": "S 58%, O 42%", "motion": "bends S₃O₆ groups"}, {"frequency_cm-1": 616, "symmetry": "B2g", "relative_intensity": null, "raman_active": true, "kinetic_energy": "S 56%, O 43%", "motion": "bends S₃O₆ groups"}, {"frequency_cm-1": 648, "symmetry": "B1u (∥ c)", "relative_intensity": 12, "raman_active": false, "kinetic_energy": "S 59%, O 41%", "motion": "stretches S–S symmetrically"}, {"frequency_cm-1": 655, "symmetry": "B3u (∥ a)", "relative_intensity": 7, "raman_active": false, "kinetic_energy": "S 57%, O 43%"}, {"frequency_cm-1": 671, "symmetry": "B2g", "relative_intensity": null, "raman_active": true, "kinetic_energy": "S 55%, O 45%"}, {"frequency_cm-1": 674, "symmetry": "Ag", "relative_intensity": null, "raman_active": true, "kinetic_energy": "S 55%, O 45%"}, {"frequency_cm-1": 1014, "symmetry": "Ag", "relative_intensity": null, "raman_active": true, "kinetic_energy": "O 93%", "motion": "stretches S–O symmetrically"}, {"frequency_cm-1": 1015, "symmetry": "B1u (∥ c)", "relative_intensity": 18, "raman_active": false, "kinetic_energy": "O 92%", "motion": "stretches S–O symmetrically"}, {"frequency_cm-1": 1018, "symmetry": "B3u (∥ a)", "relative_intensity": 42, "raman_active": false, "kinetic_energy": "O 92%", "motion": "stretches S–O symmetrically"}, {"frequency_cm-1": 1023, "symmetry": "B2g", "relative_intensity": null, "raman_active": true, "kinetic_energy": "O 91%", "motion": "stretches S–O symmetrically"}, {"frequency_cm-1": 1047, "symmetry": "B1u (∥ c)", "relative_intensity": 10, "raman_active": false, "kinetic_energy": "O 88%", "motion": "stretches S–O symmetrically"}, {"frequency_cm-1": 1049, "symmetry": "B3u (∥ a)", "relative_intensity": 0, "raman_active": false, "kinetic_energy": "O 87%", "motion": "stretches S–O symmetrically"}, {"frequency_cm-1": 1061, "symmetry": "Ag", "relative_intensity": null, "raman_active": true, "kinetic_energy": "O 85%", "motion": "stretches S–O symmetrically"}, {"frequency_cm-1": 1061, "symmetry": "B2g", "relative_intensity": null, "raman_active": true, "kinetic_energy": "O 85%", "motion": "stretches S–O symmetrically"}, {"frequency_cm-1": 1209, "symmetry": "B2g", "relative_intensity": null, "raman_active": true, "kinetic_energy": "O 57%, S 43%", "motion": "stretches S–O antisymmetrically"}, {"frequency_cm-1": 1209, "symmetry": "Ag", "relative_intensity": null, "raman_active": true, "kinetic_energy": "O 57%, S 43%", "motion": "stretches S–O antisymmetrically"}, {"frequency_cm-1": 1209, "symmetry": "B2u (∥ b)", "relative_intensity": 11, "raman_active": false, "kinetic_energy": "O 57%, S 43%", "motion": "stretches S–O antisymmetrically"}, {"frequency_cm-1": 1213, "symmetry": "Au", "relative_intensity": null, "raman_active": false, "kinetic_energy": "O 57%, S 43%", "motion": "stretches S–O antisymmetrically"}, {"frequency_cm-1": 1214, "symmetry": "B1g", "relative_intensity": null, "raman_active": true, "kinetic_energy": "O 56%, S 44%", "motion": "stretches S–O antisymmetrically"}, {"frequency_cm-1": 1221, "symmetry": "B3g", "relative_intensity": null, "raman_active": true, "kinetic_energy": "O 56%, S 44%", "motion": "stretches S–O antisymmetrically"}, {"frequency_cm-1": 1223, "symmetry": "B3u (∥ a)", "relative_intensity": 35, "raman_active": false, "kinetic_energy": "O 57%, S 43%", "motion": "stretches S–O antisymmetrically"}, {"frequency_cm-1": 1223, "symmetry": "B1u (∥ c)", "relative_intensity": 58, "raman_active": false, "kinetic_energy": "O 56%, S 44%", "motion": "stretches S–O antisymmetrically"}, {"frequency_cm-1": 1223, "symmetry": "B3g", "relative_intensity": null, "raman_active": true, "kinetic_energy": "O 57%, S 43%", "motion": "stretches S–O antisymmetrically"}, {"frequency_cm-1": 1224, "symmetry": "Au", "relative_intensity": null, "raman_active": false, "kinetic_energy": "O 56%, S 44%", "motion": "stretches S–O antisymmetrically"}, {"frequency_cm-1": 1226, "symmetry": "Ag", "relative_intensity": null, "raman_active": true, "kinetic_energy": "O 56%, S 44%", "motion": "stretches S–O antisymmetrically"}, {"frequency_cm-1": 1228, "symmetry": "B2u (∥ b)", "relative_intensity": 100, "raman_active": false, "kinetic_energy": "O 56%, S 44%", "motion": "stretches S–O antisymmetrically"}, {"frequency_cm-1": 1230, "symmetry": "B1g", "relative_intensity": null, "raman_active": true, "kinetic_energy": "O 56%, S 44%", "motion": "stretches S–O antisymmetrically"}, {"frequency_cm-1": 1243, "symmetry": "B3u (∥ a)", "relative_intensity": 19, "raman_active": false, "kinetic_energy": "O 56%, S 44%", "motion": "stretches S–O antisymmetrically"}, {"frequency_cm-1": 1251, "symmetry": "B1u (∥ c)", "relative_intensity": 4, "raman_active": false, "kinetic_energy": "O 57%, S 43%", "motion": "stretches S–O antisymmetrically"}, {"frequency_cm-1": 1257, "symmetry": "B2g", "relative_intensity": null, "raman_active": true, "kinetic_energy": "O 56%, S 44%", "motion": "stretches S–O antisymmetrically"}]}, "structure": {"cell": {"a": 9.819, "b": 5.726, "c": 13.688}, "sites": [["K", "4c", 0.1322, 0.25, 0.0906], ["K", "4c", 0.1766, 0.25, 0.7607], ["S", "4c", 0.0313, 0.25, 0.3216], ["S", "4c", 0.0929, 0.25, 0.4699], ["S", "4c", 0.3053, 0.25, 0.4697], ["O", "4c", 0.3255, 0.25, 0.5757], ["O", "4c", 0.3838, 0.25, 0.1651], ["O", "8d", 0.0828, 0.0375, 0.2761], ["O", "8d", 0.1445, 0.5381, 0.9227]], "relaxed_in": "r²SCAN", "starting_structure": "a measured one from the Crystallography Open Database"}, "ground_state": {"method": "r²SCAN", "program": "dft", "energy_above_hull_meV_per_atom": 41, "magnetic_order": "none"}, "notes_on_the_results": {"notes": ["The Born charges, as means over directions and each element's atoms, are 1.27 for K, 1.72 for S and −1.28 for O. A line's dipole needn't follow from the mean Born charges, since their principal values run from −1.05 to 3.71 for S and from −2.15 to −0.80 for O.", "The lowest vibration at Γ, at 23 cm⁻¹, is too near zero to tell whether the crystal would distort.", "The remaining notes are on the crystal's structure and ground state.", "The crystal's relaxation moved far from the starting structure."]}, "run_times": {"this_property": ["r²SCAN DFPT Γ-point phonons, permittivity and Born charges with their ground state (44 atoms, 16 k-points, further k-points of its own for the field's response): 3.3 min on 16 vCPUs (Intel Xeon)."]}}